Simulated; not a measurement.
{"formula": "Gd3BiRu4O14", "space_group": "R-3m", "property": "refractive index and optical absorption", "method": {"name": "r²SCAN by independent particles, moved to HSE06's gap, without excitons, local fields, phonons or spin–orbit coupling", "program": "dft", "known_error": "We have no test on magnets, and in our tests on 54 other crystals with direct gaps over 1.2 eV, it missed the refractive index measured below the gap by 3% on average."}, "notes": ["Spin–orbit coupling, which is left out, may change the gap and this spectrum.", "The onsets share the error of HSE06's gap. In our one test on a magnet of a 4d or 5d metal HSE06's gap was about 2 eV wider than the measured one, and in 44 magnetic insulators of 3d metals it missed by 0.7 eV on average.", "The remaining notes are on the crystal's structure and ground state.", "The magnetic orders were compared without spin–orbit coupling, which is strong on Ru, and can change which is lowest.", "r²SCAN can choose the wrong magnetic order, or give one to a crystal that really has none."], "caution": "Some of these results are doubtful; see the notes after them.", "values": {"refractive_index_at_long_wavelengths": 2.92, "electronic_permittivity": 8.54, "refractive_index_at_589_nm": 2.41, "refractive_index_at_589_nm_by_polarisation": {"across c": 2.4, "along c": 2.6}, "birefringence_at_long_wavelengths": 0.317, "birefringence_at_589_nm": 0.247, "abbe_number": null, "onset_of_direct_absorption_at_1_per_μm_eV": 1.62, "onset_above_band_gap_eV": 0.15, "onset_of_direct_absorption_at_10_per_μm_eV": 1.7, "direct_absorption_at_589_nm_per_μm": 31, "efficiency_of_an_ideal_solar_cell_0.5_μm_thick_by_direct_absorption_percent": 26.6}, "structure": {"cell": {"a": 7.27, "c": 17.707}, "sites": [["Gd", "9d", 0.5, 0, 0.5], ["Bi", "3a", 0, 0, 0], ["Ru", "3b", 0, 0, 0.5], ["Ru", "9e", 0.5, 0, 0], ["O", "6c", 0, 0, 0.1275], ["O", "18h", 0.1371, 0.8629, 0.6944], ["O", "18h", 0.1391, 0.8609, 0.4447]], "relaxed_in": "r²SCAN", "starting_structure": "a calculated one from the Alexandria database"}, "ground_state": {"method": "r²SCAN", "program": "dft", "energy_above_hull_meV_per_atom": 3, "magnetic_order": "antiferromagnetic"}, "notes_on_the_results": {"notes": ["Every transition is moved up by 1.31 eV, which makes the least direct gap 1.62 eV, as in HSE06. The band gap in HSE06 is 1.47 eV, and without phonons nothing is absorbed between the two.", "The transition across r²SCAN's least direct gap is weak: its Kane energy 2|p|²/m is 0.01 eV, as a mean over polarisations (0.02 across c and 0.00 along c). No transition at that point up to 3.0 eV higher has a mean Kane energy of 1 eV. But absorption is strong just above that gap, so the transition across the least direct gap doesn't describe the edge.", "The polarisations' onsets lie close together: their spread, from where one reaches 1 per μm to where all do, is 0.05 eV.", "Up to 9 eV, the mean ε₂, smoothed by 0.1 eV, has peaks of 8.4 at 1.9 eV, 5.3 at 2.8 eV, 5.9 at 5.1 eV and 6.5 at 6.8 eV.", "Light of 589 nm lies above the direct gap, so the index there is the real part of a complex one, which we haven't tested and which can change fast with the wavelength. The mean index doesn't rise from 656 nm to 486, where it is 3.17 and 2.92, so it has no Abbe number.", "Sunlight (AM1.5G) offers 30.1 mA/cm² above the band gap of 1.47 eV, of which a film 500 nm thick on a mirror, with no reflection at its front, absorbs 24.8 by direct transitions. With only the radiative loss of a perfect absorber with that gap, a film's efficiency would be 26.6%. That is as uncertain as the absorption near the edge.", "The shift exceeds the gap that it corrects, so the strength of the absorption near the edge is uncertain. Where that absorption is strong, the index is uncertain too, even at long wavelengths. In a magnet one shift for all transitions is crude, and those within an ion's own shell, which colour many such crystals, are missing. Its magnetic order, with its orbitals, has less symmetry than the given structure, and so adds to any difference between polarisations. Domains, or warmth, would average that part out. With Bi, spin–orbit coupling could lower the edge by anything from almost nothing to about 1.2 eV, and no value from this spectrum is corrected for that. If p, d or f levels of Bi form a band edge, spin–orbit coupling mixes them, which can brighten a weak or forbidden transition, though not one that parity forbids. r²SCAN misplaces the f levels of Gd, so the transitions from or to them are unreliable.", "The order of its spins splits polarisations that the given structure makes alike, so the spread of the onsets is unsure, and the birefringence may owe something to that order.", "HSE06 can hold up moments and open a false gap in a compound of a 4d or 5d metal that is really a metal, as many ruthenates and molybdates are.", "The remaining notes are on the crystal's structure and ground state.", "In its magnetic order, a distortion shifts atoms by up to 0.09 Å, which is averaged out in the structure that is given.", "The ground state's band edges weren't searched for again with spin–orbit coupling, so its gap with that may be too wide.", "Without a U, the gap in r²SCAN of a compound with moments on an open d shell can be several times too narrow."]}, "run_times": {"this_property": ["HSE06 single point with band energies (44 atoms, 18 k-points, bands at 7 k-points, spin-polarised): 3.3 min on 32 vCPUs (Intel Xeon).", "r²SCAN single point with independent-particle optics (44 atoms, 216 k-points, 450 bands, k·p interpolation between the k-points, spin-polarised): 17 min on 16 vCPUs (Intel Xeon).", "r²SCAN single point with independent-particle optics (44 atoms, 216 k-points, 1 k-point for the optics, 162 empty bands, spin-polarised): 24 min on 16 vCPUs (Intel Xeon).", "Together these used 13 vCPU-hours."]}}